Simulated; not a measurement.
{"property": "adsorption energy", "adsorbate": "NO", "adsorbate_name": "nitric oxide", "adsorbate_formula": "NO", "surface": "bare Pt(111)", "series": ["Adsorption of light diatomic gases on bare Pt(111), changing the molecule", "Adsorption of NO on the close-packed faces of bare metals, changing the metal"], "definition": "The energy of the slab with one adsorbate, less those of the relaxed clean slab and the free adsorbate, so that a negative one means binding. It has no zero-point, thermal or spin–orbit term.", "method": "Plane-wave PAW DFT, with a dipole correction and Gaussian smearing of 0.2 eV, extrapolated to none. r²SCAN+rVV10 relaxed the slabs at a cutoff of 570 eV with a Γ-centred 3×3 mesh. rev-vdW-DF2, vdW-DF2 and RPBE each relaxed the lowest structure and its references again, with no search of its own (so a looser form may be lower in it) and with the slab scaled to its own lattice, at 510 eV (570 for vdW-DF2). The free adsorbate is in a box, at Γ with 0.01 eV of smearing. The DFT code's cutoffs are the middle of a smooth edge, and its single points have its search for lower electronic states. The slab's runs have no spin, and that with the adsorbate was tested for a magnetic state.", "slab": "The slab was cut from the bulk crystal, with 4 atomic layers. The lowest 2 are held at the bulk's places. Its cell has 64 Pt, and one adsorbate on one side, which is 0.94 per nm².", "search": "The learned potential PET-MAD with D3 and another learned potential proposed poses from 208 starts and 24 further moves. DFT took a few steps in 9 trials, and went on to relax 2. The search was for the whole molecule, and didn't look for its reactions, whose products may lie much lower. Starts were put in contact, so a barrier may lie between the gas and a structure here.", "known_errors": "Against 21 measured energies of atoms, CH₃, CO and NO on late transition metals, most at a higher coverage than ours, r²SCAN+rVV10 failed our check. It missed them by 0.55 eV on average (23% of their mean), always binding too strongly, and changes between like cases by 0.14 eV (38%). The other methods' errors in the energies were 20% in rev-vdW-DF2, 8% in vdW-DF2 and 8% in RPBE. For CO and NO alone r²SCAN+rVV10's error was 51%, and it put CO on another site on 4 of 5 metals where it is measured on top. Against the RPA on its own structures, on Cu, Ru, Mo and TiN, r²SCAN+rVV10 bound molecules more strongly by 0.42 eV on average (44%, in 38 cases), and atoms and radicals by 0.45 eV (12%, in 17). rev-vdW-DF2 did so by 21% and 13%. In 70 random cases, two searches that were at least as thorough as this one differed by over 0.05 eV in five (by up to 1.2 eV, or about 50%), and in a sixth only one of them found a minimum with the molecule whole. So a lower structure is missed in a few per cent or more. In 25 cases, 1.3 to 2 times the area moved the energy by 0.02 eV on average (1%), and 0.19 at most. On ten metallic faces two more held layers moved CO's and O's energies by 0.06 eV on average (2%), and by 0.13 at most.", "notes": ["The energies here count from the unsheared slab, with the crystal's own stacking."], "doubts": ["Some of these results are doubtful; see the notes after them."], "adsorption_energy_eV": {"r²SCAN+rVV10": -2.08, "rev-vdW-DF2": -2.02, "vdW-DF2": -1.47, "RPBE": -1.42}, "agreement": "The 4 functionals agree on the sign. They span 0.66 eV, or 32% of r²SCAN+rVV10's value.", "log10_of_the_desorption_rate_per_s": {"about": "Only an estimate, which takes the binding energy for the barrier. Its prefactor of 1e15 per second is assumed, and could be off by two or three powers of ten. Each 0.1 eV of error in the energy is about another, and r²SCAN+rVV10 mostly binds too strongly, so the true rate is probably higher, and may lie outside the range. A reaction may come first.", "150 °C": {"r²SCAN+rVV10": -10, "range_over_the_functionals": [-10, -2]}, "300 °C": {"r²SCAN+rVV10": -3, "range_over_the_functionals": [-3, 3]}}, "in_r²SCAN+rVV10": {"geometry": {"about": "A bond here is a distance within 0.4 Å of the sum of two covalent radii, or 0.3 Å with H.", "binding": "Its N is bonded to 3 Pt of the surface, in a hollow with no atom of the next layer beneath it.", "bonds_to_the_surface": {"adsorbate N to surface Pt": {"ang": [2.05, 2.05, 2.05], "bond_index_ICOBI": [0.45, 0.45, 0.45]}}, "height_of_its_lowest_N_over_the_outermost_Pt_ang": 1.28, "its_most_changed_bonds_free_and_adsorbed_ang": {"N–O": [[1.146, 1.196]]}, "largest_move_in_the_slab_but_for_H_ang": {"Pt": 0.14}, "shortest_distance_to_its_periodic_images_ang": 11.1}, "parts_of_the_energy_eV": {"straining_the_slab": 0.24, "straining_the_adsorbate": 0.11, "joining_the_two_in_those_shapes": -2.43}, "rVV10's_term_within_the_whole_eV": -0.18, "bader_charges_e": {"net_on_the_adsorbate's_atoms": -0.4, "at_its_closest_bonds_before_and_after": {"adsorbate N": [0.45, -0.02], "surface Pt": [-0.05, 0.13]}}, "dipole_of_the_free_adsorbate_debye": 0.18, "work_function_clean_and_covered_eV": [5.82, 5.89], "d_band_centre_of_the_clean_site_from_the_fermi_level_eV": {"Pt": -2.36}, "moments_muB": {"free_adsorbate": 1.0, "clean_slab": 0.0, "slab_with_the_adsorbate": 0.0, "of_which_on_the_adsorbate_by_hirshfeld": 0.0}, "vibrations": {"about": "Harmonic and unscaled. The slab is fixed. Modes against the surface are rough, and those under 100 cm⁻¹ aren't listed.", "free_per_cm": [1957], "adsorbed_per_cm": [1529, 434, 433, 325, 172, 172], "change_of_zero_point_energy_on_adsorption_eV": 0.07}, "other_relaxed_structures": [{"binding": "Its N is bonded to 3 Pt of the surface, in a hollow with an atom of the next layer beneath it.", "closest_bonds": ["adsorbate N to surface Pt, 2.06 Å", "adsorbate N to surface Pt, 2.06 Å"], "energy_from_the_same_zero_eV": -1.9}], "structure": {"about": "In Å, from the slab's nearest atom, with z along the outward normal.", "cell_ang": [[11.102, 0.0, 0.0], [-5.551, 9.615, 0.0], [0.0, 0.0, 24.0]], "adsorbate": ["N -1.45 -0.84 1.18", "O -1.45 -0.84 2.38"], "nearest_atoms_of_the_slab": ["Pt 0.00 0.00 0.00", "Pt -2.90 0.00 0.00", "Pt -1.45 -2.51 0.00", "Pt 1.37 -2.47 -0.13", "Pt -1.45 2.42 -0.13", "Pt -4.27 -2.47 -0.13", "Pt -0.07 -1.63 -2.37", "Pt -2.83 -1.63 -2.37", "Pt -1.45 0.76 -2.37", "Pt 1.33 2.38 -0.12"]}}, "as_the_other_functionals_relaxed_it": {"rev-vdW-DF2": {"lattice_longer_by_percent": 0.7, "bond_from_its_N_to_Pt_ang": 2.07}, "vdW-DF2": {"lattice_longer_by_percent": 4.9, "bond_from_its_N_to_Pt_ang": 2.14}, "RPBE": {"lattice_longer_by_percent": 1.7, "bond_from_its_N_to_Pt_ang": 2.09}}, "orbital_levels_from_the_vacuum_eV": {"about": "An empty level within 1.2 eV of the vacuum is left out.", "r²SCAN+rVV10": {"free_adsorbate": {"highest_filled": -4.91, "lowest_empty": -3.91}}}, "notes_on_the_results": {"doubts": ["In r²SCAN+rVV10, the DFT code gave the warning unconfirmed_nonmagnetic_state for the slab with the adsorbate."]}, "runs_below": "They are those on the slab with its adsorbate, and any that ran out of memory. The references' had like inputs, and are left out with their warnings. The first steps were stopped after six on purpose, which the DFT code can call a failure.", "run_times": ["relaxations with a learned potential, and not DFT (66 atoms): 14 s on one shared H100.", "search for poses with the learned potential PET-MAD-S 1.6.0 and D3 (66 atoms): 676 s on 16 vCPUs (AMD EPYC).", "r²SCAN+rVV10 first steps from several poses in the DFT code, 3 runs (66 atoms): 560 to 2,172 s each on 16 vCPUs (AMD EPYC, Intel Xeon).", "r²SCAN+rVV10 forces at displaced structures, for vibrations, in the DFT code (66 atoms): 1,361 s on 16 vCPUs (Intel Xeon).", "r²SCAN+rVV10 single point (66 atoms): 1,711 s on 16 vCPUs (AMD EPYC).", "r²SCAN+rVV10 single point (66 atoms): 371 s on 8 vCPUs (AMD EPYC).", "rev-vdW-DF2 relaxation (66 atoms): 370 s on 8 vCPUs (Intel Xeon).", "rev-vdW-DF2 single point (66 atoms): 101 s on 8 vCPUs (AMD EPYC).", "vdW-DF2 relaxation (66 atoms): 448 s on 8 vCPUs (Intel Xeon).", "vdW-DF2 single point (66 atoms): 107 s on 8 vCPUs (AMD EPYC).", "RPBE relaxation (66 atoms): 177 s on 8 vCPUs (AMD EPYC).", "RPBE single point (66 atoms): 117 s on 8 vCPUs (AMD EPYC)."]}